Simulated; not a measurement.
{"formula": "Fe5Sn(PO4)6", "space_group": "R3", "property": "electronic permittivity and Born charges", "method": {"name": "HSE06 perturbation theory, with the ions held, on the structure from r²SCAN+U (U = 2.5 eV on Fe), in its magnetic order and averaged over that order's domains", "program": "dft", "known_error": "In our tests of HSE06 on 15 magnetic insulators, beside four in which it gave no value or didn't finish, the electronic permittivity was typically 6% from the measured one, and no crystal's mean error was much over 10%, except in two compounds of Eu, whose values were 20 and 51% too high."}, "notes": ["The indices and the reflectance, at normal incidence, hold well below the gap and above the vibrations, and the polarisability is by Clausius and Mossotti's relation. A single permittivity is a mean over directions, and the single index and the reflectance follow from the mean electronic permittivity. The principal indices are listed lowest first, and the birefringence is their spread.", "Tensors have x along a and y in the plane of a and b, and a Born tensor is that of the atom at its site's listed position, with a row for each direction of the field. An element's sites are numbered in the structure's order.", "The structure's stability wasn't tested in HSE06.", "The values leave out spin–orbit coupling.", "The remaining notes are on the crystal's structure and ground state.", "In our tests on oxides, the gap in r²SCAN with a U missed measured ones by 0.5 eV on average, and was about as often too wide as too narrow.", "r²SCAN+U can choose the wrong magnetic order, or give one to a crystal that really has none."], "caution": "Some of these results are doubtful; see the notes after them.", "values": {"electronic_permittivity": 3.3, "refractive_index": 1.82, "principal_refractive_indices": [1.802, 1.802, 1.847], "birefringence": 0.045, "reflectance_below_the_gap": 0.084, "electronic_polarisability_Å3_per_formula_unit": 45.5, "electronic_permittivity_tensor": [[3.25, 0, 0], [0, 3.25, 0], [0, 0, 3.41]], "born_charges_e": [{"site": "Fe1", "mean": 2.4, "tensor": [[2.27, -0.09, 0], [0.09, 2.27, 0], [0, 0, 2.68]]}, {"site": "Fe2", "mean": 4.01, "tensor": [[3.97, -0.16, 0], [0.16, 3.97, 0], [0, 0, 4.09]]}, {"site": "Fe3", "mean": 3.85, "tensor": [[3.7, 0.04, 0], [-0.04, 3.7, 0], [0, 0, 4.14]]}, {"site": "Fe4", "mean": 4.03, "tensor": [[3.53, 0.17, 0], [-0.17, 3.53, 0], [0, 0, 5.02]]}, {"site": "Fe5", "mean": 3.94, "tensor": [[3.81, 0.1, 0], [-0.1, 3.81, 0], [0, 0, 4.2]]}, {"site": "Sn", "mean": 4.45, "tensor": [[4.46, -0.17, 0], [0.17, 4.46, 0], [0, 0, 4.42]]}, {"site": "P1", "mean": 4.3, "tensor": [[4.64, -0.33, -0.29], [-0.35, 4.45, -0.09], [-0.15, 0.13, 3.8]]}, {"site": "P2", "mean": 4.24, "tensor": [[4.32, 0.01, 0.08], [0.02, 4.74, -0.42], [-0.29, -0.38, 3.66]]}, {"site": "O1", "mean": -1.84, "tensor": [[-1.48, 0.53, -0.55], [0.42, -1.92, 0.82], [-0.48, 0.75, -2.13]]}, {"site": "O2", "mean": -2.03, "tensor": [[-1.91, 1.07, 0.04], [0.97, -2.54, -0.08], [0.03, -0.06, -1.63]]}, {"site": "O3", "mean": -2.15, "tensor": [[-1.43, 0.89, -0.17], [0.96, -3.13, 0.41], [-0.05, 0.21, -1.9]]}, {"site": "O4", "mean": -1.97, "tensor": [[-1.53, 0.72, 0.68], [0.72, -2.16, -1.09], [0.6, -1.03, -2.22]]}, {"site": "O5", "mean": -1.93, "tensor": [[-2.55, -0.05, 1.17], [-0.14, -1.11, 0.09], [1.12, 0.05, -2.12]]}, {"site": "O6", "mean": -2.0, "tensor": [[-1.46, -0.71, 0.68], [-0.67, -2.38, 1.24], [0.65, 1.08, -2.17]]}, {"site": "O7", "mean": -2.0, "tensor": [[-1.53, -0.81, 0.1], [-0.85, -2.93, 0], [-0.01, -0.11, -1.54]]}, {"site": "O8", "mean": -2.18, "tensor": [[-3.52, 0.28, 0.4], [0.46, -1.08, -0.04], [0.23, -0.03, -1.93]]}]}, "structure": {"cell": {"a": 8.611, "c": 20.497}, "sites": [["Fe", "3a", 0, 0, 0], ["Fe", "3a", 0, 0, 0.1395], ["Fe", "3a", 0, 0, 0.3479], ["Fe", "3a", 0, 0, 0.4948], ["Fe", "3a", 0, 0, 0.6421], ["Sn", "3a", 0, 0, 0.8535], ["P", "9b", 0.0055, 0.7081, 0.2438], ["P", "9b", 0.0365, 0.366, 0.4128], ["O", "9b", 0.0026, 0.2053, 0.809], ["O", "9b", 0.0104, 0.8273, 0.9212], ["O", "9b", 0.0157, 0.1768, 0.4225], ["O", "9b", 0.0152, 0.8106, 0.3051], ["O", "9b", 0.1391, 0.6746, 0.8494], ["O", "9b", 0.1453, 0.4647, 0.3534], ["O", "9b", 0.1608, 0.4843, 0.7377], ["O", "9b", 0.172, 0.6836, 0.2342]], "relaxed_in": "r²SCAN+U (U = 2.5 eV on Fe)", "starting_structure": "a calculated one from the Materials Project"}, "ground_state": {"method": "r²SCAN+U", "program": "dft", "energy_above_hull_meV_per_atom": 30, "magnetic_order": "ferrimagnetic"}, "notes_on_the_results": {"notes": ["Where the gap without exact exchange is narrow or closed, as it is here, HSE06's electronic permittivity can be far off."]}, "run_times": {"this_property": ["HSE06 single point (36 atoms, 3×3×3 k-mesh, spin-polarised): 25 min on 16 vCPUs (AMD EPYC).", "HSE06 DFPT permittivity and Born charges with their ground state (36 atoms, 3×3×3 k-mesh, further k-points of its own for the field's response, spin-polarised): 16 min on 32 vCPUs (AMD EPYC).", "Together these used 15 vCPU-hours."]}}